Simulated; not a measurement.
{"formula": "K2InNpCl6", "space_group": "C2/m", "property": "relaxed structure and formation energy", "method": {"name": "r²SCAN+rVV10", "program": "dft", "known_error": "On compounds of Pa to Cm in our tests, with or without rVV10, it missed over 50 measured formation enthalpies by 0.07 to 0.08 eV per atom and 147 volumes by 2.2% on average."}, "notes": ["A learned potential took the relaxation's first steps, and DFT finished it. No distortion of lower symmetry was looked for, except any that an order of spins or orbitals brings, so the crystal may be unstable against one.", "The values with spin–orbit coupling rest on a further run, with no atom moved and the spins started along c. All the others leave it out. With Pa to Cm we haven't tested the coupling's effect on the formation energy against measurement, and it can differ much between functionals and between programs.", "The hull is built from a list of measured and predicted phases of these elements, in the same method. Most of those were relaxed by a learned potential and then loosely by DFT, which in a few left the potential's cell as it was.", "In our tests the cohesive energies of Th to Cm missed by up to 1 eV per atom.", "A label such as Cl1 counts that element's sites, in the structure's order.", "The formation energy is relative to bcc K, fcc In, α-Np and Cl₂ molecules.", "Our list of phases has no other structure of this formula, so none was compared.", "A partly filled 5f shell has several states in r²SCAN, and a calculation can end in one that is up to 0.1 eV per atom above the lowest, with another gap and another ranking of the magnetic orders.", "The moments on neptunium are the spins alone, without the orbital moment, which opposes the spin and is usually as large or larger. The real moments on neptunium, and their order, may be quite different, or they may vanish.", "Neptunium has no stable isotope, so this crystal is radioactive.", "With spin–orbit coupling a gap in r²SCAN+rVV10 is usually too narrow, so it needn't be nearer the real one than the gap without.", "r²SCAN+rVV10 can choose the wrong magnetic order, or give one to a crystal that really has none."], "caution": "Some of these results are doubtful; see the notes after them.", "structure": {"cell": {"a": 13.214, "b": 7.65, "c": 7.818, "beta": 123.08}, "sites": [["K", "4i", 0.2483, 0, 0.7209], ["In", "2a", 0, 0, 0], ["Np", "2d", 0, 0.5, 0.5], ["Cl", "4i", 0.2756, 0, 0.1421], ["Cl", "8j", 0.0834, 0.2543, 0.353]], "relaxed_in": "r²SCAN+rVV10", "before_relaxation": {"source": "a calculated one from the Alexandria database", "space_group": "C2/m", "cell": {"a": 13.602, "b": 7.98, "c": 7.812, "beta": 124.08}, "sites": [["K", "4i", 0.2499, 0, 0.7124], ["In", "2a", 0, 0, 0], ["Np", "2d", 0, 0.5, 0.5], ["Cl", "4i", 0.2772, 0, 0.1408], ["Cl", "8j", 0.079, 0.2623, 0.3506]]}}, "values": {"formation_energy_eV_per_atom": -2.064, "energy_above_hull_meV_per_atom": 100, "cohesive_energy_eV_per_atom": 3.79, "band_gap_eV": 1.84, "gap_is_direct": false, "least_direct_gap_eV": 1.86, "density_g_per_cm3": 3.22, "volume_Å3_per_atom": 33.12, "magnetic_order": "ferromagnetic", "kind_of_order_is_decided_in_this_method": false, "net_moment_μB_per_formula_unit": 4.0, "formation_energy_with_spin_orbit_eV_per_atom": -2.039, "band_gap_with_spin_orbit_eV": 1.71, "dimensions_of_bonding": 3, "is_polar": false, "nearest_neighbours_Å": {"Np–Cl": 2.73, "In–Cl": 3.05, "K–Cl": 3.11}, "neighbours": {"K": "5 Cl (1 at 3.11, 2 at 3.16 and 2 at 3.20 Å)", "In": "6 Cl (4 at 3.05 and 2 at 3.18 Å) [InCl₆ octahedron, angles 79 to 101°]", "Np": "6 Cl (4 at 2.73 and 2 at 2.75 Å) [NpCl₆ octahedron]", "Cl1": "1 Np at 2.75 Å, 1 K at 3.11 Å and 1 In at 3.18 Å", "Cl2": "1 Np at 2.73 Å, 1 In at 3.05 Å and 2 K at 3.16 and 3.20 Å"}, "lowest_mixture_of_other_formulas": [{"formula": "K2NpCl5", "space_group": "Pnma", "share_of_atoms": 0.6, "formation_energy_eV_per_atom": -2.452, "structure_is_by_analogy": true}, {"formula": "KInCl3", "space_group": "P-3", "share_of_atoms": 0.25, "formation_energy_eV_per_atom": -1.758, "structure_is_by_analogy": true}, {"formula": "NpCl3", "space_group": "P6_3/m", "share_of_atoms": 0.1, "formation_energy_eV_per_atom": -2.533, "structure_is_from": "the Materials Project"}, {"formula": "In", "share_of_atoms": 0.05}], "energy_above_that_mixture_meV_per_atom": 100}, "notes_on_the_results": {"notes": ["Through its 6 Cl, In shares corners with 6 Np. Through its 6 Cl, Np shares corners with 6 In. That count leaves out K.", "The magnetic order is undecided, since the lowest states are too close to rank with confidence.", "The band gap is indirect, from the zone-boundary point k = (0.5, 0.5, 0) to the zone-boundary point k = (1, 0, 0). Both edges of the gap belong to the majority spin. The least direct gap within one spin lies at the zone-boundary point k = (1, 0, −0.5). r²SCAN puts the filled 5f levels of neptunium too high and the empty ones too low, so the real gap may be much wider than r²SCAN's, as it was by 1.5 to 2 eV in our tests of three dioxides. Here k is in the reciprocal axes of the conventional cell."]}, "run_times": {"relaxation_and_ground_state": ["The learned potential PET-OMat, first guess at the structure, which DFT may not use (10 atoms): 11 s on 4 vCPUs (AMD EPYC).", "r²SCAN+rVV10 single point, 7 runs (10 atoms, spin-polarised): from 27 s (3×3×3 k-mesh, light settings) to 2.0 min (3×3×3 k-mesh) on 4 vCPUs (Intel Xeon), summing to 5.7 min.", "r²SCAN+rVV10 single point, 6 runs (spin-polarised, light settings): from 27 s (20 atoms, 15 k-points) to 3.4 min (20 atoms, 18 k-points) on 16 vCPUs (Intel Xeon), summing to 7.2 min.", "r²SCAN+rVV10 relaxation, 4 runs (spin-polarised): from 67 s (10 atoms, 5×5×5 k-mesh, 2 steps) to 2.8 min (10 atoms, 3×3×3 k-mesh, 15 steps) on 16 vCPUs (Intel Xeon), summing to 8.0 min.", "r²SCAN+rVV10 single point with band energies, 2 runs (10 atoms, 128 k-points, spin-polarised): 55 s (bands at 63 k-points) and 87 s (bands at 76 k-points) on 16 vCPUs (Intel Xeon).", "r²SCAN+rVV10 single point with band energies (10 atoms, 24 k-points, bands at 13 k-points, spin-polarised): 1.9 min on 4 vCPUs (Intel Xeon).", "r²SCAN+rVV10+SOC single point with band energies, 2 runs (10 atoms, 24 k-points): 3.4 min (bands at 13 k-points) and 12 min (with a search for the band edges over many further k-points) on 16 vCPUs (Intel Xeon).", "Together these used 9.4 vCPU-hours."]}}